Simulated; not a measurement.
{"series": "A molecule breaks one of a surface atom's bonds (the proton's relay: none; the surface: Si(111), with one H on each top Si atom; the site: 1; the bond: to *Si (a back bond); the atom's end groups: Br₃; the atom's bonds to the solid: 1; the added atom: Si)", "what_changes": "the etchant", "about": "These values are gathered from the members' own records, and the series may have further members that aren't given here. A pair of members is compared in the methods that have both. The methods disagree on it if two put it in opposite orders, each by more than any stated margin, and it's otherwise too close to tell if one is within that margin. Signs are counted likewise. A percentage is null where the mean size is within the margin. Agreement between methods doesn't show that they're right.", "quantities": [{"quantity": "the barrier from the lowest earlier minimum on the surface to the saddle, in eV", "methods_and_checks": [{"for": ["HBr", "HF"], "about": "Plane-wave PAW DFT on slabs in VASP 6.6.1, with no zero-point terms. A learned potential proposed the structures, r²SCAN+rVV10 converged them, and any other method is a single point on those. Where 17 saddles from the same search were set against experiments, mostly for small molecules on silicon and metals, r²SCAN+rVV10's energy from the gas was off by 0.38 eV on average (70% of their mean size), and too low in 16. Against seven measured activation energies of eliminations from silanes, halodisilanes and germanes in the gas, r²SCAN+rVV10 with zero-point terms was off by 0.18 eV on average (8%), and missed our mark on the changes between like reactions (0.28 eV off, or about 100% of their mean size). On those molecules ωB97M-V (7%) and CCSD(T) (5%) met our marks. The highest step of one atom's removal didn't predict the measured activation energies of eight whole etches of Si and SiO₂, and missed our mark. Three of those, all by halogens or their atoms, had a stage for which no path to a stable product was found, and the other five were off by 0.8 eV on average (about 80%). These checks, and any counts of repeated searches, are from calculations in our DFT code, another code. The quickest 26 of 28 steps that were searched afresh in both codes had the same sort of outcome, though in one a search found only a part of the path. Their r²SCAN+rVV10 barriers and other energies differed by a mean 0.018 eV (under 2%), and by at most 0.05 eV but for two reaction energies (0.13 and 0.28 eV), whose searches probably found different products. The other 2 weren't compared. RPBE has no dispersion term, so can put a state that dispersion binds, as it does a large adsorbed molecule, far too high. The methods' agreement is therefore also counted without it."}, {"for": ["HCl", "H₂O"], "about": "Plane-wave PAW DFT on slabs in VASP 6.6.1, with no zero-point terms. A learned potential proposed the structures, r²SCAN+rVV10 converged them, and any other method is a single point on those. Where 17 saddles from the same search were set against experiments, mostly for small molecules on silicon and metals, r²SCAN+rVV10's energy from the gas was off by 0.38 eV on average (70% of their mean size), and too low in 16. Against seven measured activation energies of eliminations from silanes, halodisilanes and germanes in the gas, r²SCAN+rVV10 with zero-point terms was off by 0.18 eV on average (8%), and missed our mark on the changes between like reactions (0.28 eV off, or about 100% of their mean size). On those molecules ωB97M-V (7%) and CCSD(T) (5%) met our marks. The highest step of one atom's removal didn't predict the measured activation energies of eight whole etches of Si and SiO₂, and missed our mark. Three of those, all by halogens or their atoms, had a stage for which no path to a stable product was found, and the other five were off by 0.8 eV on average (about 80%). These checks, and any counts of repeated searches, are from calculations in our DFT code, another code. The quickest 26 of 28 steps that were searched afresh in both codes had the same sort of outcome, though in one a search found only a part of the path. Their r²SCAN+rVV10 barriers and other energies differed by a mean 0.018 eV (under 2%), and by at most 0.05 eV but for two reaction energies (0.13 and 0.28 eV), whose searches probably found different products. The other 2 weren't compared. RPBE has no dispersion term, so can put a state that dispersion binds, as it does a large adsorbed molecule, far too high. The methods' agreement is therefore also counted without it. A value “on a cluster” is a hybrid's on the slab, corrected to the named method on a cluster that is cut from it, and so isn't independent of that hybrid's."}], "members": [{"member": "HBr", "note": "No path was found."}, {"member": "HCl", "r²SCAN+rVV10": 2.19, "HSE06-D3(BJ)": 2.37, "rev-vdW-DF2": 2.04, "RPBE": 2.28, "ωB97M-V on a cluster": 2.48}, {"member": "HF", "note": "No path was found."}, {"member": "H₂O", "r²SCAN+rVV10": 1.81, "HSE06-D3(BJ)": 1.94, "rev-vdW-DF2": 1.79, "RPBE": 1.72, "ωB97M-V on a cluster": 1.98}], "agreement": {"margin": 0.03, "all methods but RPBE and ωB97M-V on a cluster": {"on_each_member's_sign": {"agree": 2, "disagree": 0}, "on_each_pair's_order": {"agree": 1, "disagree": 0}}, "all methods": {"on_each_member's_sign": {"agree": 2, "disagree": 0}, "on_each_pair's_order": {"agree": 1, "disagree": 0}}, "HSE06-D3(BJ) against r²SCAN+rVV10": {"on_each_member's_sign": {"agree": 2, "disagree": 0}, "on_each_pair's_order": {"agree": 1, "disagree": 0}, "mean_difference": 0.155, "mean_absolute_difference_as_percent_of_the_mean_size": 7.8, "mean_absolute_difference_in_changes_between_members_as_percent_of_their_mean_size": 13.2}, "rev-vdW-DF2 against r²SCAN+rVV10": {"on_each_member's_sign": {"agree": 2, "disagree": 0}, "on_each_pair's_order": {"agree": 1, "disagree": 0}, "mean_difference": -0.085, "mean_absolute_difference_as_percent_of_the_mean_size": 4.2, "mean_absolute_difference_in_changes_between_members_as_percent_of_their_mean_size": 34.2}, "RPBE against r²SCAN+rVV10": {"on_each_member's_sign": {"agree": 2, "disagree": 0}, "on_each_pair's_order": {"agree": 1, "disagree": 0}, "mean_difference": 0.0, "mean_absolute_difference_as_percent_of_the_mean_size": 4.5, "mean_absolute_difference_in_changes_between_members_as_percent_of_their_mean_size": 47.4}, "ωB97M-V on a cluster against r²SCAN+rVV10": {"on_each_member's_sign": {"agree": 2, "disagree": 0}, "on_each_pair's_order": {"agree": 1, "disagree": 0}, "mean_difference": 0.23, "mean_absolute_difference_as_percent_of_the_mean_size": 11.5, "mean_absolute_difference_in_changes_between_members_as_percent_of_their_mean_size": 31.6}}}, {"quantity": "the largest rise on the whole way from the reactants to the products, any desorption included, in eV", "methods_and_checks": [{"for": ["HBr", "HF"], "about": "Plane-wave PAW DFT on slabs in VASP 6.6.1, with no zero-point terms. A learned potential proposed the structures, r²SCAN+rVV10 converged them, and any other method is a single point on those. Where 17 saddles from the same search were set against experiments, mostly for small molecules on silicon and metals, r²SCAN+rVV10's energy from the gas was off by 0.38 eV on average (70% of their mean size), and too low in 16. Against seven measured activation energies of eliminations from silanes, halodisilanes and germanes in the gas, r²SCAN+rVV10 with zero-point terms was off by 0.18 eV on average (8%), and missed our mark on the changes between like reactions (0.28 eV off, or about 100% of their mean size). On those molecules ωB97M-V (7%) and CCSD(T) (5%) met our marks. The highest step of one atom's removal didn't predict the measured activation energies of eight whole etches of Si and SiO₂, and missed our mark. Three of those, all by halogens or their atoms, had a stage for which no path to a stable product was found, and the other five were off by 0.8 eV on average (about 80%). These checks, and any counts of repeated searches, are from calculations in our DFT code, another code. The quickest 26 of 28 steps that were searched afresh in both codes had the same sort of outcome, though in one a search found only a part of the path. Their r²SCAN+rVV10 barriers and other energies differed by a mean 0.018 eV (under 2%), and by at most 0.05 eV but for two reaction energies (0.13 and 0.28 eV), whose searches probably found different products. The other 2 weren't compared. RPBE has no dispersion term, so can put a state that dispersion binds, as it does a large adsorbed molecule, far too high. The methods' agreement is therefore also counted without it."}, {"for": ["HCl", "H₂O"], "about": "Plane-wave PAW DFT on slabs in VASP 6.6.1, with no zero-point terms. A learned potential proposed the structures, r²SCAN+rVV10 converged them, and any other method is a single point on those. Where 17 saddles from the same search were set against experiments, mostly for small molecules on silicon and metals, r²SCAN+rVV10's energy from the gas was off by 0.38 eV on average (70% of their mean size), and too low in 16. Against seven measured activation energies of eliminations from silanes, halodisilanes and germanes in the gas, r²SCAN+rVV10 with zero-point terms was off by 0.18 eV on average (8%), and missed our mark on the changes between like reactions (0.28 eV off, or about 100% of their mean size). On those molecules ωB97M-V (7%) and CCSD(T) (5%) met our marks. The highest step of one atom's removal didn't predict the measured activation energies of eight whole etches of Si and SiO₂, and missed our mark. Three of those, all by halogens or their atoms, had a stage for which no path to a stable product was found, and the other five were off by 0.8 eV on average (about 80%). These checks, and any counts of repeated searches, are from calculations in our DFT code, another code. The quickest 26 of 28 steps that were searched afresh in both codes had the same sort of outcome, though in one a search found only a part of the path. Their r²SCAN+rVV10 barriers and other energies differed by a mean 0.018 eV (under 2%), and by at most 0.05 eV but for two reaction energies (0.13 and 0.28 eV), whose searches probably found different products. The other 2 weren't compared. RPBE has no dispersion term, so can put a state that dispersion binds, as it does a large adsorbed molecule, far too high. The methods' agreement is therefore also counted without it. A value “on a cluster” is a hybrid's on the slab, corrected to the named method on a cluster that is cut from it, and so isn't independent of that hybrid's."}], "members": [{"member": "HBr", "note": "No path was found."}, {"member": "HCl", "r²SCAN+rVV10": 2.19, "HSE06-D3(BJ)": 2.37, "rev-vdW-DF2": 2.04, "RPBE": 2.32, "ωB97M-V on a cluster": 2.48}, {"member": "HF", "note": "No path was found."}, {"member": "H₂O", "r²SCAN+rVV10": 1.81, "HSE06-D3(BJ)": 1.94, "rev-vdW-DF2": 1.79, "RPBE": 1.79, "ωB97M-V on a cluster": 1.98}], "agreement": {"margin": 0.03, "all methods but RPBE and ωB97M-V on a cluster": {"on_each_member's_sign": {"agree": 2, "disagree": 0}, "on_each_pair's_order": {"agree": 1, "disagree": 0}}, "all methods": {"on_each_member's_sign": {"agree": 2, "disagree": 0}, "on_each_pair's_order": {"agree": 1, "disagree": 0}}, "HSE06-D3(BJ) against r²SCAN+rVV10": {"on_each_member's_sign": {"agree": 2, "disagree": 0}, "on_each_pair's_order": {"agree": 1, "disagree": 0}, "mean_difference": 0.155, "mean_absolute_difference_as_percent_of_the_mean_size": 7.8, "mean_absolute_difference_in_changes_between_members_as_percent_of_their_mean_size": 13.2}, "rev-vdW-DF2 against r²SCAN+rVV10": {"on_each_member's_sign": {"agree": 2, "disagree": 0}, "on_each_pair's_order": {"agree": 1, "disagree": 0}, "mean_difference": -0.085, "mean_absolute_difference_as_percent_of_the_mean_size": 4.2, "mean_absolute_difference_in_changes_between_members_as_percent_of_their_mean_size": 34.2}, "RPBE against r²SCAN+rVV10": {"on_each_member's_sign": {"agree": 2, "disagree": 0}, "on_each_pair's_order": {"agree": 1, "disagree": 0}, "mean_difference": 0.055, "mean_absolute_difference_as_percent_of_the_mean_size": 3.7, "mean_absolute_difference_in_changes_between_members_as_percent_of_their_mean_size": 39.5}, "ωB97M-V on a cluster against r²SCAN+rVV10": {"on_each_member's_sign": {"agree": 2, "disagree": 0}, "on_each_pair's_order": {"agree": 1, "disagree": 0}, "mean_difference": 0.23, "mean_absolute_difference_as_percent_of_the_mean_size": 11.5, "mean_absolute_difference_in_changes_between_members_as_percent_of_their_mean_size": 31.6}}}, {"quantity": "the saddle's energy from the gas, in eV", "methods_and_checks": [{"for": ["HBr", "HF"], "about": "Plane-wave PAW DFT on slabs in VASP 6.6.1, with no zero-point terms. A learned potential proposed the structures, r²SCAN+rVV10 converged them, and any other method is a single point on those. Where 17 saddles from the same search were set against experiments, mostly for small molecules on silicon and metals, r²SCAN+rVV10's energy from the gas was off by 0.38 eV on average (70% of their mean size), and too low in 16. Against seven measured activation energies of eliminations from silanes, halodisilanes and germanes in the gas, r²SCAN+rVV10 with zero-point terms was off by 0.18 eV on average (8%), and missed our mark on the changes between like reactions (0.28 eV off, or about 100% of their mean size). On those molecules ωB97M-V (7%) and CCSD(T) (5%) met our marks. The highest step of one atom's removal didn't predict the measured activation energies of eight whole etches of Si and SiO₂, and missed our mark. Three of those, all by halogens or their atoms, had a stage for which no path to a stable product was found, and the other five were off by 0.8 eV on average (about 80%). These checks, and any counts of repeated searches, are from calculations in our DFT code, another code. The quickest 26 of 28 steps that were searched afresh in both codes had the same sort of outcome, though in one a search found only a part of the path. Their r²SCAN+rVV10 barriers and other energies differed by a mean 0.018 eV (under 2%), and by at most 0.05 eV but for two reaction energies (0.13 and 0.28 eV), whose searches probably found different products. The other 2 weren't compared. RPBE has no dispersion term, so can put a state that dispersion binds, as it does a large adsorbed molecule, far too high. The methods' agreement is therefore also counted without it."}, {"for": ["HCl", "H₂O"], "about": "Plane-wave PAW DFT on slabs in VASP 6.6.1, with no zero-point terms. A learned potential proposed the structures, r²SCAN+rVV10 converged them, and any other method is a single point on those. Where 17 saddles from the same search were set against experiments, mostly for small molecules on silicon and metals, r²SCAN+rVV10's energy from the gas was off by 0.38 eV on average (70% of their mean size), and too low in 16. Against seven measured activation energies of eliminations from silanes, halodisilanes and germanes in the gas, r²SCAN+rVV10 with zero-point terms was off by 0.18 eV on average (8%), and missed our mark on the changes between like reactions (0.28 eV off, or about 100% of their mean size). On those molecules ωB97M-V (7%) and CCSD(T) (5%) met our marks. The highest step of one atom's removal didn't predict the measured activation energies of eight whole etches of Si and SiO₂, and missed our mark. Three of those, all by halogens or their atoms, had a stage for which no path to a stable product was found, and the other five were off by 0.8 eV on average (about 80%). These checks, and any counts of repeated searches, are from calculations in our DFT code, another code. The quickest 26 of 28 steps that were searched afresh in both codes had the same sort of outcome, though in one a search found only a part of the path. Their r²SCAN+rVV10 barriers and other energies differed by a mean 0.018 eV (under 2%), and by at most 0.05 eV but for two reaction energies (0.13 and 0.28 eV), whose searches probably found different products. The other 2 weren't compared. RPBE has no dispersion term, so can put a state that dispersion binds, as it does a large adsorbed molecule, far too high. The methods' agreement is therefore also counted without it. A value “on a cluster” is a hybrid's on the slab, corrected to the named method on a cluster that is cut from it, and so isn't independent of that hybrid's."}], "members": [{"member": "HBr", "note": "No path was found."}, {"member": "HCl", "r²SCAN+rVV10": 1.98, "HSE06-D3(BJ)": 2.12, "rev-vdW-DF2": 1.82, "RPBE": 2.32, "ωB97M-V on a cluster": 2.27}, {"member": "HF", "note": "No path was found."}, {"member": "H₂O", "r²SCAN+rVV10": 1.59, "HSE06-D3(BJ)": 1.75, "rev-vdW-DF2": 1.6, "RPBE": 1.79, "ωB97M-V on a cluster": 1.8}], "agreement": {"margin": 0.03, "all methods but RPBE and ωB97M-V on a cluster": {"on_each_member's_sign": {"agree": 2, "disagree": 0}, "on_each_pair's_order": {"agree": 1, "disagree": 0}}, "all methods": {"on_each_member's_sign": {"agree": 2, "disagree": 0}, "on_each_pair's_order": {"agree": 1, "disagree": 0}}, "HSE06-D3(BJ) against r²SCAN+rVV10": {"on_each_member's_sign": {"agree": 2, "disagree": 0}, "on_each_pair's_order": {"agree": 1, "disagree": 0}, "mean_difference": 0.15, "mean_absolute_difference_as_percent_of_the_mean_size": 8.4, "mean_absolute_difference_in_changes_between_members_as_percent_of_their_mean_size": 5.1}, "rev-vdW-DF2 against r²SCAN+rVV10": {"on_each_member's_sign": {"agree": 2, "disagree": 0}, "on_each_pair's_order": {"agree": 1, "disagree": 0}, "mean_difference": -0.075, "mean_absolute_difference_as_percent_of_the_mean_size": 4.8, "mean_absolute_difference_in_changes_between_members_as_percent_of_their_mean_size": 43.6}, "RPBE against r²SCAN+rVV10": {"on_each_member's_sign": {"agree": 2, "disagree": 0}, "on_each_pair's_order": {"agree": 1, "disagree": 0}, "mean_difference": 0.27, "mean_absolute_difference_as_percent_of_the_mean_size": 15.1, "mean_absolute_difference_in_changes_between_members_as_percent_of_their_mean_size": 35.9}, "ωB97M-V on a cluster against r²SCAN+rVV10": {"on_each_member's_sign": {"agree": 2, "disagree": 0}, "on_each_pair's_order": {"agree": 1, "disagree": 0}, "mean_difference": 0.25, "mean_absolute_difference_as_percent_of_the_mean_size": 14.0, "mean_absolute_difference_in_changes_between_members_as_percent_of_their_mean_size": 20.5}}}, {"quantity": "the adsorption energy, in eV", "methods_and_checks": [{"for": ["HBr", "HF"], "about": "Plane-wave PAW DFT on slabs in VASP 6.6.1, with no zero-point terms. A learned potential proposed the structures, r²SCAN+rVV10 converged them, and any other method is a single point on those. Where 17 saddles from the same search were set against experiments, mostly for small molecules on silicon and metals, r²SCAN+rVV10's energy from the gas was off by 0.38 eV on average (70% of their mean size), and too low in 16. Against seven measured activation energies of eliminations from silanes, halodisilanes and germanes in the gas, r²SCAN+rVV10 with zero-point terms was off by 0.18 eV on average (8%), and missed our mark on the changes between like reactions (0.28 eV off, or about 100% of their mean size). On those molecules ωB97M-V (7%) and CCSD(T) (5%) met our marks. The highest step of one atom's removal didn't predict the measured activation energies of eight whole etches of Si and SiO₂, and missed our mark. Three of those, all by halogens or their atoms, had a stage for which no path to a stable product was found, and the other five were off by 0.8 eV on average (about 80%). These checks, and any counts of repeated searches, are from calculations in our DFT code, another code. The quickest 26 of 28 steps that were searched afresh in both codes had the same sort of outcome, though in one a search found only a part of the path. Their r²SCAN+rVV10 barriers and other energies differed by a mean 0.018 eV (under 2%), and by at most 0.05 eV but for two reaction energies (0.13 and 0.28 eV), whose searches probably found different products. The other 2 weren't compared. RPBE has no dispersion term, so can put a state that dispersion binds, as it does a large adsorbed molecule, far too high. The methods' agreement is therefore also counted without it."}, {"for": ["HCl", "H₂O"], "about": "Plane-wave PAW DFT on slabs in VASP 6.6.1, with no zero-point terms. A learned potential proposed the structures, r²SCAN+rVV10 converged them, and any other method is a single point on those. Where 17 saddles from the same search were set against experiments, mostly for small molecules on silicon and metals, r²SCAN+rVV10's energy from the gas was off by 0.38 eV on average (70% of their mean size), and too low in 16. Against seven measured activation energies of eliminations from silanes, halodisilanes and germanes in the gas, r²SCAN+rVV10 with zero-point terms was off by 0.18 eV on average (8%), and missed our mark on the changes between like reactions (0.28 eV off, or about 100% of their mean size). On those molecules ωB97M-V (7%) and CCSD(T) (5%) met our marks. The highest step of one atom's removal didn't predict the measured activation energies of eight whole etches of Si and SiO₂, and missed our mark. Three of those, all by halogens or their atoms, had a stage for which no path to a stable product was found, and the other five were off by 0.8 eV on average (about 80%). These checks, and any counts of repeated searches, are from calculations in our DFT code, another code. The quickest 26 of 28 steps that were searched afresh in both codes had the same sort of outcome, though in one a search found only a part of the path. Their r²SCAN+rVV10 barriers and other energies differed by a mean 0.018 eV (under 2%), and by at most 0.05 eV but for two reaction energies (0.13 and 0.28 eV), whose searches probably found different products. The other 2 weren't compared. RPBE has no dispersion term, so can put a state that dispersion binds, as it does a large adsorbed molecule, far too high. The methods' agreement is therefore also counted without it. A value “on a cluster” is a hybrid's on the slab, corrected to the named method on a cluster that is cut from it, and so isn't independent of that hybrid's."}], "members": [{"member": "HBr", "r²SCAN+rVV10": -0.22, "HSE06-D3(BJ)": -0.28, "rev-vdW-DF2": -0.24, "RPBE": 0.07}, {"member": "HCl", "r²SCAN+rVV10": -0.21, "HSE06-D3(BJ)": -0.25, "rev-vdW-DF2": -0.22, "RPBE": 0.04, "ωB97M-V on a cluster": -0.21}, {"member": "HF", "r²SCAN+rVV10": -0.24, "HSE06-D3(BJ)": -0.19, "rev-vdW-DF2": -0.21, "RPBE": -0.03}, {"member": "H₂O", "r²SCAN+rVV10": -0.22, "HSE06-D3(BJ)": -0.19, "rev-vdW-DF2": -0.19, "RPBE": 0.08, "ωB97M-V on a cluster": -0.18}], "agreement": {"margin": 0.03, "all methods but RPBE and ωB97M-V on a cluster": {"on_each_member's_sign": {"agree": 4, "disagree": 0}, "on_each_pair's_order": {"agree": 0, "disagree": 0, "too_close_to_tell": 6}}, "all methods": {"on_each_member's_sign": {"agree": 0, "disagree": 3, "too_close_to_tell": 1}, "on_each_pair's_order": {"agree": 0, "disagree": 2, "too_close_to_tell": 4}}, "HSE06-D3(BJ) against r²SCAN+rVV10": {"on_each_member's_sign": {"agree": 4, "disagree": 0}, "on_each_pair's_order": {"agree": 0, "disagree": 0, "too_close_to_tell": 6}, "mean_difference": -0.005, "mean_absolute_difference_as_percent_of_the_mean_size": 20.2, "mean_absolute_difference_in_changes_between_members_as_percent_of_their_mean_size": null}, "rev-vdW-DF2 against r²SCAN+rVV10": {"on_each_member's_sign": {"agree": 4, "disagree": 0}, "on_each_pair's_order": {"agree": 0, "disagree": 0, "too_close_to_tell": 6}, "mean_difference": 0.0075, "mean_absolute_difference_as_percent_of_the_mean_size": 10.1, "mean_absolute_difference_in_changes_between_members_as_percent_of_their_mean_size": null}, "RPBE against r²SCAN+rVV10": {"on_each_member's_sign": {"agree": 0, "disagree": 3, "too_close_to_tell": 1}, "on_each_pair's_order": {"agree": 0, "disagree": 0, "too_close_to_tell": 6}, "mean_difference": 0.263, "mean_absolute_difference_as_percent_of_the_mean_size": 118.0, "mean_absolute_difference_in_changes_between_members_as_percent_of_their_mean_size": null}, "ωB97M-V on a cluster against r²SCAN+rVV10": {"on_each_member's_sign": {"agree": 2, "disagree": 0}, "on_each_pair's_order": {"agree": 0, "disagree": 0, "too_close_to_tell": 1}, "mean_difference": 0.02, "mean_absolute_difference_as_percent_of_the_mean_size": 9.3, "mean_absolute_difference_in_changes_between_members_as_percent_of_their_mean_size": null}}}, {"quantity": "the reaction energy, in eV", "methods_and_checks": [{"for": ["HBr", "HF"], "about": "Plane-wave PAW DFT on slabs in VASP 6.6.1, with no zero-point terms. A learned potential proposed the structures, r²SCAN+rVV10 converged them, and any other method is a single point on those. Where 17 saddles from the same search were set against experiments, mostly for small molecules on silicon and metals, r²SCAN+rVV10's energy from the gas was off by 0.38 eV on average (70% of their mean size), and too low in 16. Against seven measured activation energies of eliminations from silanes, halodisilanes and germanes in the gas, r²SCAN+rVV10 with zero-point terms was off by 0.18 eV on average (8%), and missed our mark on the changes between like reactions (0.28 eV off, or about 100% of their mean size). On those molecules ωB97M-V (7%) and CCSD(T) (5%) met our marks. The highest step of one atom's removal didn't predict the measured activation energies of eight whole etches of Si and SiO₂, and missed our mark. Three of those, all by halogens or their atoms, had a stage for which no path to a stable product was found, and the other five were off by 0.8 eV on average (about 80%). These checks, and any counts of repeated searches, are from calculations in our DFT code, another code. The quickest 26 of 28 steps that were searched afresh in both codes had the same sort of outcome, though in one a search found only a part of the path. Their r²SCAN+rVV10 barriers and other energies differed by a mean 0.018 eV (under 2%), and by at most 0.05 eV but for two reaction energies (0.13 and 0.28 eV), whose searches probably found different products. The other 2 weren't compared. RPBE has no dispersion term, so can put a state that dispersion binds, as it does a large adsorbed molecule, far too high. The methods' agreement is therefore also counted without it."}, {"for": ["HCl", "H₂O"], "about": "Plane-wave PAW DFT on slabs in VASP 6.6.1, with no zero-point terms. A learned potential proposed the structures, r²SCAN+rVV10 converged them, and any other method is a single point on those. Where 17 saddles from the same search were set against experiments, mostly for small molecules on silicon and metals, r²SCAN+rVV10's energy from the gas was off by 0.38 eV on average (70% of their mean size), and too low in 16. Against seven measured activation energies of eliminations from silanes, halodisilanes and germanes in the gas, r²SCAN+rVV10 with zero-point terms was off by 0.18 eV on average (8%), and missed our mark on the changes between like reactions (0.28 eV off, or about 100% of their mean size). On those molecules ωB97M-V (7%) and CCSD(T) (5%) met our marks. The highest step of one atom's removal didn't predict the measured activation energies of eight whole etches of Si and SiO₂, and missed our mark. Three of those, all by halogens or their atoms, had a stage for which no path to a stable product was found, and the other five were off by 0.8 eV on average (about 80%). These checks, and any counts of repeated searches, are from calculations in our DFT code, another code. The quickest 26 of 28 steps that were searched afresh in both codes had the same sort of outcome, though in one a search found only a part of the path. Their r²SCAN+rVV10 barriers and other energies differed by a mean 0.018 eV (under 2%), and by at most 0.05 eV but for two reaction energies (0.13 and 0.28 eV), whose searches probably found different products. The other 2 weren't compared. RPBE has no dispersion term, so can put a state that dispersion binds, as it does a large adsorbed molecule, far too high. The methods' agreement is therefore also counted without it. A value “on a cluster” is a hybrid's on the slab, corrected to the named method on a cluster that is cut from it, and so isn't independent of that hybrid's."}], "members": [{"member": "HBr", "r²SCAN+rVV10": -0.41, "HSE06-D3(BJ)": -0.04, "rev-vdW-DF2": -0.25, "RPBE": -1.0}, {"member": "HCl", "r²SCAN+rVV10": -0.45, "HSE06-D3(BJ)": -0.05, "rev-vdW-DF2": -0.27, "RPBE": -1.01, "ωB97M-V on a cluster": -0.27}, {"member": "HF", "r²SCAN+rVV10": -0.95, "HSE06-D3(BJ)": -0.44, "rev-vdW-DF2": -0.69, "RPBE": -1.46}, {"member": "H₂O", "r²SCAN+rVV10": -0.59, "HSE06-D3(BJ)": -0.13, "rev-vdW-DF2": -0.35, "RPBE": -1.08, "ωB97M-V on a cluster": -0.42}], "agreement": {"margin": 0.03, "all methods but RPBE and ωB97M-V on a cluster": {"on_each_member's_sign": {"agree": 4, "disagree": 0}, "on_each_pair's_order": {"agree": 5, "disagree": 0, "too_close_to_tell": 1}}, "all methods": {"on_each_member's_sign": {"agree": 4, "disagree": 0}, "on_each_pair's_order": {"agree": 5, "disagree": 0, "too_close_to_tell": 1}}, "HSE06-D3(BJ) against r²SCAN+rVV10": {"on_each_member's_sign": {"agree": 4, "disagree": 0}, "on_each_pair's_order": {"agree": 5, "disagree": 0, "too_close_to_tell": 1}, "mean_difference": 0.435, "mean_absolute_difference_as_percent_of_the_mean_size": 72.5, "mean_absolute_difference_in_changes_between_members_as_percent_of_their_mean_size": 27.3}, "rev-vdW-DF2 against r²SCAN+rVV10": {"on_each_member's_sign": {"agree": 4, "disagree": 0}, "on_each_pair's_order": {"agree": 5, "disagree": 0, "too_close_to_tell": 1}, "mean_difference": 0.21, "mean_absolute_difference_as_percent_of_the_mean_size": 35.0, "mean_absolute_difference_in_changes_between_members_as_percent_of_their_mean_size": 20.5}, "RPBE against r²SCAN+rVV10": {"on_each_member's_sign": {"agree": 4, "disagree": 0}, "on_each_pair's_order": {"agree": 5, "disagree": 0, "too_close_to_tell": 1}, "mean_difference": -0.538, "mean_absolute_difference_as_percent_of_the_mean_size": 89.6, "mean_absolute_difference_in_changes_between_members_as_percent_of_their_mean_size": 19.9}, "ωB97M-V on a cluster against r²SCAN+rVV10": {"on_each_member's_sign": {"agree": 2, "disagree": 0}, "on_each_pair's_order": {"agree": 1, "disagree": 0}, "mean_difference": 0.175, "mean_absolute_difference_as_percent_of_the_mean_size": 33.7, "mean_absolute_difference_in_changes_between_members_as_percent_of_their_mean_size": 7.1}}}]}